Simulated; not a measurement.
{"property": "capture of carriers at a defect's level", "host": "α-quartz SiO₂", "formula": "SiO2", "space_group": "P3_221", "defect": "an interstitial F", "symbol": "F_i", "level": "(+1/0)", "method": "Every value is calculated by DFT, and not measured, in our plane-wave PAW DFT code. Each is under its method's name: the screened hybrid HSE06; DD-r²SCAN, which is r²SCAN with a share of 1/ε∞ = 0.417 of unscreened exact exchange; the middle-range hybrid HISS; or plain r²SCAN, whose gap is too narrow. The cell has 144 sites, on r²SCAN's lattice, with one mean-value k-point and smooth cutoffs centred on 510 eV (HSE06 and HISS) and 570 eV (DD-r²SCAN and r²SCAN). Each charge's start came from a search of many sites, shapes and spins in r²SCAN and HSE06, on an earlier build. HSE06 relaxed those starts. To find two states that a downhill path joins, one charge's structure is then given the other charge and relaxed. Each method relaxed both states at those spins, and followed each along the line through the minima, with closed shells kept unpolarised. Lower electronic states were searched for at both minima's structures, and not at the other points. The points take a looser SCF tolerance than the default, which moved a test's energy by under 0.2 meV. Where the carrier leaves its orbital on the defect, the difference of the two curves is extended as a straight line. Levels have Kumagai and Oba's correction (Phys. Rev. B 89, 195205), and count from that method's own band edges. The ions beyond the cell are added, as a second vibration that a point charge displaces, to the relaxation energies, Huang–Rhys factors, light, barriers and cross-sections. Cross-sections follow Alkauskas, Yan and Van de Walle (Phys. Rev. B 90, 075202), on each method's anharmonic curves. All take HSE06's electron–phonon coupling with the bands within 26 meV of the edge, uncorrected for the cell's charge, and a point charge's Sommerfeld factor at HSE06's harmonic mean mass. That analysis is by our own code. There is no spin–orbit coupling, dispersion term, vibrational entropy or narrowing of the gap by vibrations.", "lab_check": {"result": "This kind missed most of the marks that were set before it was compared with measurements. Only its levels passed. The figures are HSE06's, mostly for Si, Ge and GaN, and no gate oxide or silicon nitride was checked.", "levels": "Passed in HSE06 and DD-r²SCAN, and missed in the other two. 55 of 57 were found, and missed by 0.13 eV on average (10% of the gap), and by up to 0.67. DD-r²SCAN's missed by 0.13, HISS's by 0.18 and r²SCAN's by 0.28. Differences within a host missed by 0.14 eV, which is 90% of their mean size, though those over 0.2 eV had the right sign in 93% of pairs. The only three in oxides (Ga₂O₃ and ZnO) were all about 0.4 eV too shallow (34 to 71% of their depth). HSE06's gaps of GaN and AlN are 8% too narrow, and the other hybrids' 5 to 16% too wide. Oxides' gaps may be further off.", "relaxation_energies": "Missed. 20 were too large by 0.17 eV on average (53% of the measured mean), as an offset and not a factor, and the other hybrids' were larger still. In GaN about 0.07 eV of that comes from how the measured ones are defined. Changes within a host were good to 28%, and those over 0.1 eV had the right sign in 96% of pairs. Ten phonon energies were 37% too low, largely as they leave out the ions beyond the cell.", "light": "Missed. All 16 energies were too low, by 0.45 eV on average (17%; DD-r²SCAN's missed by 12% and HISS's by 11%) and by up to 1.3 in ZnO, though changes over 0.2 eV within a host all had the right sign. Ten widths in GaN were within 11% on average, but their order was unreliable.", "cross_sections": "Missed badly. 30 of 44 got a value. The 16 that release under three times their relaxation energy were off by a median factor of 10, and by up to 10⁵. The other 14 were off by a median factor of about 6,000, and by up to 10¹⁰ or more, nearly all too low, as were all 7 at attractive centres.", "barriers": "Missed. The cross-sections' own had a value for only 11, which missed by 0.02 eV on average, or as much as their size. Of the 16 classical barriers on the curves, 8 were under 0.1 eV, and the rest were 0.12 to 2.3 eV. So a high barrier or a small cross-section here doesn't show that the real capture is slow."}, "known_error": "A random sample, of 69 levels of 25 defects, was repeated in HSE06 in a cell about twice as large, at one k-point. In gaps over 2 eV the levels moved by 0.3% of the gap on average, the relaxation energies by 1.5% of their mean and the barriers by 5% of theirs. In narrower gaps those were 1.3%, 7% and 27%, the last mostly in a few cases. Cross-sections typically moved under twofold, but at worst by over 10⁵ (in Ge). By the later, fuller set of those repeats, about one in nine distances between the minima, and one in seven Huang–Rhys factors, moved by 10% or more. Searching 26 crossings in all coordinates changed their barriers by about 20% of their mean, and lowered 5 by over 0.1 eV. In a small cell, VASP's HSE06 repeated 172 sums of the two relaxation energies to 0.3% of their mean in the wider gaps, and to 0.5% in the narrower. In one more it ended in another electronic state, and was 55% higher. A barrier that rests on an extended curve is rough. Searching 61 defects again, with three times the random moves, found a lower state at 7 of their 183 stable charges (4%).", "definitions": "Q is the mass-weighted distance along the straight line from the higher charge's minimum (x = 0) to the lower's (x = 1). A charge's relaxation energy is its energy at the other's structure above its own minimum. Its phonon energy is from the cell's curvature along Q about that minimum, and its Huang–Rhys factor counts the phonons in its relaxation. A barrier on the curves is the least classical energy at which the two states meet, with the carrier at its band's edge. Tunnelling or a crossing off the line can make a real activation energy far lower, and a repulsive centre's field adds to it. Marcus's is (released − λ)²/4λ, for the mean relaxation energy λ, where the two are within twofold. A capture is inverted if it releases more than the final charge's relaxation energy. Light's energies are vertical ones, between the level and that band's edge. They're given where they lie in the gap and both charges keep the carrier on the defect, and don't show that it glows. A width is at half height, for a Gaussian. It takes one vibration along the line for all those in the cell, and so is narrower than they would give wherever soft and stiff ones both take part. A cross-section is for direct capture by many phonons alone, into one final structure, and is the coefficient over √(3kT/m), with the density-of-states mass. It leaves out capture through excited or hydrogen-like states, other vibrations, Auger capture and light, so a real one can be far larger. The carrier is taken to be in its band, though many oxides trap holes by themselves. A host's atom between the sites, with an empty site beside it, has sometimes just swung aside by about 1 Å, with its bonds whole. A small v is a vacancy.", "notes_with_values_in_HSE06_unless_they_name_another_method": ["Some of these results are doubtful; see the notes after them."], "band_gap_eV": {"HSE06": 7.82, "DD-r²SCAN": 10.58, "HISS": 8.97, "r²SCAN": 6.61}, "level_above_valence_band_eV": {"HSE06": 0.72, "DD-r²SCAN": 1.91, "HISS": 1.23, "r²SCAN": -0.34}, "distance_between_the_minima_u½Å": {"HSE06": 6.48, "DD-r²SCAN": 7.17, "HISS": 6.99, "r²SCAN": 6.76}, "longest_move_of_an_atom_Å": {"HSE06": 0.83, "DD-r²SCAN": 0.89, "HISS": 0.9, "r²SCAN": 0.8}, "part_of_each_relaxation_energy_from_ions_beyond_the_cell_eV": 0.33, "states": [{"charge": 1, "net_spin_μB": 0, "structure_in_HSE06": "One O lies between the sites, with 1 O at 1.44 Å and 2 Si at 1.71 to 1.86 Å. One F lies between the sites, with 1 Si at 1.56 Å. A 2-fold site of O is empty, 1.09 Å from the O and 1.51 Å from the F. Those two atoms are 2.37 Å apart. Of the host's other atoms, these have drawn apart: O–Si from 1.61 to 2.46 Å.", "relaxation_is_a_rough_one_from_an_extended_curve_in": "HSE06", "relaxation_energy_eV": {"HSE06": 2.33, "DD-r²SCAN": 3.37, "HISS": 3.12, "r²SCAN": 0.79}, "phonon_energy_meV": {"HSE06": 34, "DD-r²SCAN": 46, "HISS": 45, "r²SCAN": 29}, "Huang_Rhys_factor": {"HSE06": 61.0, "DD-r²SCAN": 69.0, "HISS": 65.0, "r²SCAN": 18.0}}, {"charge": 0, "net_spin_μB": 1, "structure_in_HSE06": "One F lies between the sites, with 1 Si at 1.61 Å.", "relaxation_energy_eV": {"HSE06": 5.43, "DD-r²SCAN": 6.2, "HISS": 6.08, "r²SCAN": 5.06}, "phonon_energy_meV": {"HSE06": 29, "DD-r²SCAN": 26, "HISS": 27, "r²SCAN": 29}, "Huang_Rhys_factor": {"HSE06": 180.0, "DD-r²SCAN": 230.0, "HISS": 220.0, "r²SCAN": 170.0}}], "electron_capture": {"reaction": "F_i(+1) + e⁻ → F_i(0)", "centre": "attractive", "energy_released_eV": {"HSE06": 7.1, "DD-r²SCAN": 8.67, "HISS": 7.74, "r²SCAN": 6.95}, "barrier_rests_on_an_extended_curve_in": "HSE06, DD-r²SCAN, HISS and r²SCAN", "barrier_on_the_curves_eV": {"HSE06": "0.1 to 0.3, by where the extension begins", "r²SCAN": "0.2 to 0.4, by where the extension begins"}, "Marcus's_barrier_eV": {"DD-r²SCAN": 0.79, "HISS": 0.54}, "emitted_light_eV": {"HSE06": 1.67, "DD-r²SCAN": 2.47, "HISS": 1.66, "r²SCAN": 1.89}, "its_width_at_0_K_eV": {"HSE06": 1.02, "DD-r²SCAN": 1.22, "HISS": 1.18, "r²SCAN": 0.91}, "doubts_on_the_cross_section": "In DD-r²SCAN and HISS the curves cross close to the minimum at which the coupling was taken, where a coupling that is linear in the move vanishes, so the cross-section may be off tenfold or more, mostly by being too small. An attractive centre often captures much faster through its hydrogen-like states.", "direct_multiphonon_cross_section_at_300_K_cm²": {"DD-r²SCAN": 4.1e-17, "HISS": 1.4e-15}, "its_range_among_the_hybrids_in_decades": 1.5, "in_HSE06": {"coupling_eV_per_u½Å": 0.1, "coupling_taken_at": "F_i(+1)", "Sommerfeld_factor_at_300_K": 25.0}}, "hole_capture": {"reaction": "F_i(0) + h⁺ → F_i(+1)", "centre": "neutral", "energy_released_eV": {"HSE06": 0.72, "DD-r²SCAN": 1.91, "HISS": 1.23, "r²SCAN": -0.34}, "barrier_rests_on_an_extended_curve_in": "r²SCAN", "Marcus's_barrier_eV": {"DD-r²SCAN": 0.43, "HISS": 0.62}, "absorbed_light_that_frees_the_carrier_eV": {"HSE06": 6.15, "DD-r²SCAN": 8.11, "HISS": 7.31, "r²SCAN": 4.72}, "no_cross_section": "No usable electron–phonon coupling was obtained."}, "agreement_between_methods": {"the_level_lies": {"in the gap's lower half": "HSE06, DD-r²SCAN and HISS", "outside the gap": "r²SCAN"}, "the_lower_barrier_on_the_curves_is": {"the electron's": "DD-r²SCAN and HISS"}, "the_electron's_capture_is": {"inverted": "HSE06, DD-r²SCAN, HISS and r²SCAN"}, "the_hole's_capture_is": {"not inverted": "HSE06, DD-r²SCAN, HISS and r²SCAN"}, "range_of_λ_among_the_hybrids_as_percent_of_its_mean": 20}, "atoms_in_HSE06": {"orbital_that_takes_the_carrier": "By Löwdin's projections at x = 0.43 and one k-point, which can make like atoms differ, it has 52% on O2 (mostly p) and 34% on O1 (mostly p), and 1% on the half of the atoms that is furthest from the defect.", "bonds_and_near_distances_that_change_most_Å_from_+1_to_0": ["O2–O1 1.439 → 2.213", "O2–Si1 2.462 → 2.054", "Si2–O1 1.860 → 1.612", "Si1–O1 1.706 → 1.620", "O2–Si3 1.742 → 1.681", "Si1–F1 1.559 → 1.612"], "columns": "atom | place at x = 0, in Å from the defect's middle | move to x = 1, in Å | moments at x = 0 and 1, in μB | Bader charges likewise", "nearest_atoms": ["O1 | -0.43 0.90 -0.52 | -0.04 -0.13 0.41 | 0.00 0.13 | -0.98 -1.58", "F1 | 0.57 -1.12 0.23 | 0.37 -0.03 -0.18 | 0.00 0.00 | -0.87 -0.89", "O2 | -0.10 2.20 -1.05 | 0.67 -0.08 -0.48 | 0.00 0.76 | -0.73 -0.96", "Si2 | -1.78 0.75 0.75 | 0.04 -0.10 0.12 | 0.00 0.01 | 3.33 3.35", "Si3 | -0.75 2.73 -2.57 | 0.21 -0.04 -0.09 | 0.00 0.03 | 3.33 3.33", "O3 | 0.44 3.24 -3.53 | -0.03 0.06 -0.27 | 0.00 0.03 | -1.66 -1.66"]}, "curves_in_HSE06": {"columns": "x | Q in u½Å | the cell's energy in eV above its own minimum, of F_i(+1) | of F_i(0). Brackets mark a point that the curve leaves out, as one charge's electrons are changing their state there or before it, and a dash one that wasn't obtained.", "points": ["-0.66 | -4.30 | 2.538 | –", "-0.47 | -3.04 | 1.369 | –", "-0.31 | -1.98 | 0.599 | (7.376)", "-0.16 | -1.05 | 0.165 | (6.581)", "0.00 | 0.00 | 0.000 | 5.098", "0.14 | 0.93 | 0.115 | 3.710", "0.29 | 1.85 | 0.415 | 2.501", "0.43 | 2.78 | 0.817 | 1.545", "0.57 | 3.70 | 1.226 | 0.841", "0.71 | 4.63 | 1.542 | 0.364", "0.86 | 5.55 | 1.744 | 0.089", "1.00 | 6.48 | (1.898) | 0.000", "1.18 | 7.63 | (2.107) | 0.128", "1.39 | 9.01 | (2.545) | 0.581", "1.61 | 10.42 | – | 1.466", "1.79 | 11.61 | – | 2.631"]}, "host_crystal": {"primitive_cell_Å": ["4.9192 0.0000 0.0000", "-2.4596 4.2602 0.0000", "0.0000 0.0000 5.4160"], "supercell_matrix": [[-2, 1, 0], [-2, -3, 0], [2, 1, 2]], "nearest_image_Å": 13, "means_over_directions_in_r²SCAN": {"optical_permittivity": 2.4, "static_permittivity": 4.5, "mean_longitudinal_optical_phonon_meV": 124}, "masses_of_one_band_and_valley_in_HSE06": {"electron": {"density_of_states": 0.49, "harmonic_mean": 0.49}, "hole": {"density_of_states": 4.2, "harmonic_mean": 3.0}}}, "notes_on_the_results": {"notes_with_values_in_HSE06_unless_they_name_another_method": ["This F_i(+1) lies 0.18 eV above the lowest that was found at that charge, and so is metastable. The level between the two charges' lowest states is at 0.90 eV from the valence band's edge.", "The search for starts, in HSE06 or r²SCAN, met a state well under its own lowest F_i(+1), at this charge or another, in which the host had rearranged further or another defect had formed. That state wasn't taken as a start.", "At the other charge's structure F_i(+1) has a lower electronic state than the one whose values are given: by 1.44 eV in DD-r²SCAN (net spin 2 μB), 1.25 eV in HISS (net spin 2 μB) and 0.43 eV in r²SCAN (net spin 2 μB).", "In HSE06, DD-r²SCAN and HISS an atom moves by over 0.6 Å, so one straight vibration describes the change only roughly.", "In r²SCAN the level lies outside the gap, so one of the two charges would give up its carrier to a band.", "In r²SCAN the range of the electron's barrier includes an extension from a point at which two orbitals seem to mix, which tends to be too high.", "In r²SCAN the relaxation energy of F_i(+1) is from a calculated point that the curves leave out, where the carrier has partly spread. The extended curve passes above it, at 1.98 eV, since the spreading lowers that point and the extension can overshoot, so the hole's barrier is rough.", "In r²SCAN a curve has a hump between the minima, so the straight line is a poor path, and its barriers, phonon energies and cross-sections may be far off.", "A level that involves a strongly relaxed state can depend on the cell. "]}, "run_times": ["HSE06 relaxation and search for lower electronic states in our DFT code, 4 runs (145 atoms): 16 to 23 s each on one H100.", "HSE06 in our DFT code: both charges' relaxations, the points of both curves, and the searches for lower electronic states (145 atoms): 152 s on one H100.", "HSE06 relaxation of the perfect supercell, and band edges in the primitive cell, in our DFT code (144 atoms): 15 s on one H200.", "HSE06 electron–phonon couplings with the band edges in our DFT code (145 atoms): 51 s on one H100.", "DD-r²SCAN in our DFT code: both charges' relaxations, the points of both curves, and the searches for lower electronic states (145 atoms): 321 s on one H100.", "DD-r²SCAN relaxation of the perfect supercell, and band edges in the primitive cell, in our DFT code (144 atoms): 16 s on one H200.", "HISS in our DFT code: both charges' relaxations, the points of both curves, and the searches for lower electronic states (145 atoms): 235 s on one H100.", "HISS relaxation of the perfect supercell, and band edges in the primitive cell, in our DFT code (144 atoms): 24 s on one H200.", "r²SCAN in our DFT code: both charges' relaxations, the points of both curves, and the searches for lower electronic states (145 atoms): 832 s on 32 vCPUs (Intel Xeon).", "r²SCAN relaxation of the perfect supercell, and band edges in the primitive cell, in our DFT code (144 atoms): 10 s on 32 vCPUs (AMD EPYC)."]}